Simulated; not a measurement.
{"formula": "ZnCo2O4", "space_group": "Fd-3m", "property": "spin–orbit splittings at the band edges", "method": {"name": "r²SCAN with spin–orbit coupling", "program": "dft", "known_error": "In our tests on 11 semiconductors with no atom heavier than tellurium, r²SCAN's split-off energies were typically 5% under the measured ones (in Carrier and Wei, arXiv:cond-mat/0403409), while its gaps are usually too narrow, and its spin splittings have had only one test against measurement (Sakano et al., arXiv:1205.3005)."}, "notes": ["The bands, and so the gap, were made self-consistent with spin–orbit coupling, with no atom moved.", "The crystal has an inversion, which with time reversal keeps every level twofold, so no band's spins are split.", "Coordinates of k are in the reciprocal axes of the conventional cell.", "The remaining notes are on the crystal's structure and ground state.", "In a compound of low-spin Fe, Co or Ni without moments, the gap in r²SCAN+U can be too wide as well as too narrow."], "values": {"r²SCAN_gap_without_the_coupling_eV": 1.64, "r²SCAN_gap_with_the_coupling_eV": 1.64, "valence_top_at": "near k = (1, 0.13, 0.12)", "conduction_bottom_at": "near k = (0.92, 0, 0)", "valence_spin_splitting_meV": 0, "valence_spin_splitting_coefficient_α_eV_Å": 0, "conduction_spin_splitting_meV": 0, "conduction_spin_splitting_coefficient_α_eV_Å": 0}, "measured": ["Measured on Zn(CoO2)2 (Fd-3m): band gap 1.3 eV (film, x-ray photoemission and absorption with optical spectroscopy).", "Measured on ZnCo2O4 (Fd-3m): optical gap 2.26 eV (film, optical transmission)."], "structure": {"origin_choice": 2, "cell": {"a": 8.068}, "sites": [["Zn", "8a", 0.125, 0.125, 0.125], ["Co", "16d", 0.5, 0.5, 0.5], ["O", "32e", 0.2638, 0.2638, 0.2638]], "relaxed_in": "r²SCAN+U (U = 2.3 eV on Co)", "starting_structure": "a guess, made by putting other elements into another crystal's structure, and relaxing or resizing it with learned potentials"}, "ground_state": {"method": "r²SCAN+U", "program": "dft", "energy_above_hull_meV_per_atom": 0, "magnetic_order": "none"}, "notes_on_the_results": {"notes": ["Without the coupling, neither edge is a threefold level that lies clear of the other bands, so no split-off energy is given.", "The remaining notes are on the crystal's structure and ground state.", "The crystal's relaxation began in space group I4_1/amd with 14 atoms in the primitive cell, and ended within 0.03 Å of the higher symmetry of space group Fd-3m."]}, "run_times": {"this_property": ["r²SCAN single point, 2 runs (14 atoms): 7 s (75 k-points) and 12 s (7×7×7 k-mesh) on 4 vCPUs (AMD EPYC).", "r²SCAN single point with band energies, 3 runs (14 atoms, 75 k-points): from 8 s (bands at 23 k-points) to 10 s (bands at 40 k-points) on 4 vCPUs (AMD EPYC), summing to 28 s.", "r²SCAN+SOC single point with band energies (14 atoms, 75 k-points, with a search for the band edges over many further k-points): 14 s on 16 vCPUs (AMD EPYC).", "Together these used 6.9 vCPU-minutes."]}}